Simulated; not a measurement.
{"formula": "K3Mn2USe6", "space_group": "C2/m", "property": "magnetic ground state among collinear orders", "method": {"name": "r²SCAN+rVV10", "program": "dft", "known_error": "On compounds of Ce, Yb and the actinides in our tests, it told rightly whether a magnet has a net moment or is an antiferromagnet in 29 of 41, and gave moments to 30 of 43 that have no magnetic order. Its competing phases and elements may have used any of our builds. Put on one zero, their energies agreed within 0.13 meV per atom in nine of ten, but about one magnetic run in fifty ended in another state."}, "notes": ["The moments are spins alone, and a site's is that within a sphere whose radius is about 0.4 of its atom's shortest bond.", "The values with spin–orbit coupling rest on a further run, with no atom moved and the spins started along c. All the others leave it out. A small change in an actinide's spin doesn't show that the coupling matters little.", "A partly filled 5f shell has several states in r²SCAN, and a calculation can end in one that is up to 0.1 eV per atom above the lowest, with another gap and another ranking of the magnetic orders.", "The moments on uranium are the spins alone, without the orbital moment, which opposes the spin and is usually as large or larger. The real moments on uranium, and their order, may be quite different, or they may vanish.", "r²SCAN puts the filled 5f levels of uranium too high and the empty ones too low, so the real gap may be much wider than r²SCAN's."], "caution": "Some of these results are doubtful; see the notes after them.", "structure": {"cell": {"a": 6.942, "b": 12.024, "c": 7.896, "beta": 107.03}, "sites": [["K", "2a", 0, 0, 0], ["K", "4g", 0, 0.3326, 0], ["Mn", "4h", 0, 0.1665, 0.5], ["U", "2d", 0, 0.5, 0.5], ["Se", "4i", 0.2305, 0, 0.6989], ["Se", "8j", 0.2342, 0.332, 0.6988]], "relaxed_in": "r²SCAN+rVV10", "starting_structure": "a calculated one from the Alexandria database"}, "values": {"magnetic_order": "ferromagnetic", "kind_of_order_is_decided_in_this_method": false, "net_moment_μB_per_formula_unit": 11.0, "magnetisation_T": 0.41, "site_moments_μB": {"Mn": 4.44, "U": 1.53}, "with_spin_orbit": {"sizes_of_spin_moments_μB": {"Mn": 4.44, "U": 1.39}, "net_spin_moment_μB_per_formula_unit": 10.94}, "without_it_on_the_same_k_points": {"sizes_of_spin_moments_μB": {"Mn": 4.44, "U": 1.53}, "net_spin_moment_μB_per_formula_unit": 11.0}, "list_of_orders": [{"order": "parallel spins", "energy_meV_per_magnetic_atom": 0}, {"order": "spins opposed in none of the Mn–Mn pairs at 4.01 Å and all at 7.90 Å", "energy_meV_per_magnetic_atom": 0.2}, {"order": "spins opposed in all of the Mn–Mn pairs at 4.01 Å and none at 7.90 Å", "energy_meV_per_magnetic_atom": 2.8}, {"order": "spins opposed in all of the Mn–Mn pairs at 4.01 Å and all at 7.90 Å", "energy_meV_per_magnetic_atom": 3.1}, {"order": "Mn opposed to U (1.1 μB on U)", "energy_meV_per_magnetic_atom": 32}]}, "ground_state": {"method": "r²SCAN+rVV10", "program": "dft", "energy_above_hull_meV_per_atom": 18}, "notes_on_the_results": {"notes": ["By their coarse meshes of k-points, the list's energies can be several meV off.", "The magnetic order is undecided, since the lowest states are too close to rank with confidence. One of them has opposed spins and no net moment, and the values are for another.", "This is the lowest state found from 20 collinear starts. The list's distances and energies, per Mn or U atom, are from rougher runs with fewer k-points, on the structure relaxed from parallel spins. With the full k-points, and relaxed only where that promised a gain, the best other state lies 0.2 meV per Mn or U atom higher. The gap depends on the order: in r²SCAN+rVV10 and on the same k-points, another state, with opposed spins and no net moment, has a gap that is 0.15 eV wider. In the rougher runs, an opposed order at +3.1 meV per Mn or U atom has a gap in r²SCAN+rVV10 that is 0.52 eV wider than parallel spins'. The list leaves out further states, from +6.2 up."]}}